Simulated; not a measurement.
{"formula": "Mn6AlSi", "space_group": "P4/mmm", "property": "magnetocrystalline anisotropy and orbital moments", "method": {"name": "r²SCAN with spin–orbit coupling, in the projected form, by second variation, summed by tetrahedra, without the spins' canting", "program": "dft", "known_error": "On 20 ferromagnetic metals in our tests, given their measured structures and orders, it had the measured easy direction for 16 and the anisotropy constant within a factor of two for 10, but another order can reverse its sign. r²SCAN has no unique form for spins that can tilt. On 60 random magnets with small cells, in the DFT code but with smearing, older PAW data and coarser k-meshes, the spin–orbit part in its multicollinear form, which we trust less, differed from the projected form's by a median of 21%, and had the other sign for 6."}, "notes": ["These values belong to the calculated collinear order, which may well not be the real one, and another order would have others.", "The anisotropy field is 2K/M, the magnetic hardness is √(K/μ₀M²), and the bound on the energy product is for a coercivity as large as that field.", "The anisotropy is for 0 K, and includes the dipolar energy. We haven't tested the orbital moments against measurements.", "The remaining notes are on the crystal's structure and ground state.", "r²SCAN can give a metal moments that are too large, or that the real one lacks, and can choose the wrong order.", "r²SCAN's large moments on Mn made several metals' volumes over 5% too large in our tests."], "caution": "The crystal's structure or ground state is in some doubt; see the notes after the results.", "values": {"anisotropy_constant_MJ_per_m3": 1.47, "anisotropy_energy_meV_per_magnetic_atom": 0.15, "easy_axis": "c", "direction_is_clear_of_the_k_point_error": true, "anisotropy_field_T": 11, "magnetic_hardness_parameter": 3.9, "bound_on_the_energy_product_kJ_per_m3": 24, "spin_magnetisation_T": 0.35, "orbital_moments_μB": {"spins along c": {"Mn1": 0.012, "Mn2": 0.012, "Mn3": 0.017}, "spins along a": {"Mn1": 0.009, "Mn2": 0.01, "Mn3": 0.014}}}, "structure": {"cell": {"a": 3.766, "c": 7.148}, "sites": [["Mn", "1a", 0, 0, 0], ["Mn", "1d", 0.5, 0.5, 0.5], ["Mn", "4i", 0, 0.5, 0.2425], ["Al", "1b", 0, 0, 0.5], ["Si", "1c", 0.5, 0.5, 0]], "relaxed_in": "r²SCAN", "starting_structure": "a calculated one from the Open Quantum Materials Database"}, "ground_state": {"method": "r²SCAN", "program": "dft", "energy_above_hull_meV_per_atom": 1, "magnetic_order": "ferrimagnetic"}, "notes_on_the_results": {"notes": ["In the calculated order, spins are opposed in all of the Mn1–Mn3 pairs at 2.56 Å and in all of the Mn2–Mn3 pairs at 2.63 Å. An element's sites are numbered as they come in the structure. The real crystal's pattern can be another.", "Spin–orbit coupling is added to the collinear state by second variation. In r²SCAN the spin moments within atomic spheres are Mn1 −3.41, Mn2 −3.55, Mn3 2.57, Al −0.08, Si −0.09 μB.", "The easy axis is c. Spins at right angles to it, along a, cost 0.154 meV per magnetic atom more, so K = 1.47 MJ/m³, to within about 0.01 from the k-points and how they are summed.", "In meV per magnetic atom, the energy along a less that along c is made of +0.216 from spin–orbit coupling in second variation with smearing, +0.000 from removing the smearing and −0.061 from the dipolar fields between the atoms (without a sample's shape). Half the change in each element's spin–orbit energy is Mn +0.214, Al +0.000, Si +0.001. That splits what two elements cause together equally between them, and would add up to the first part if second order were exact.", "Orbital moments are means over a site's atoms, projected on orthogonalised (Löwdin) atomic orbitals, in second variation, and positive where parallel to the atom's spin.", "The dipolar part is summed over the spin density of the run without spin–orbit coupling. It leaves out each atom's field on itself, taking an atom to be all the points that lie nearest to it. With touching spheres as the atoms, it would be −0.059 meV per magnetic atom, in place of −0.061.", "In its projected form, r²SCAN sees the spin density only along the direction that is being tested, so a tilt of the spins away from that direction has no exchange field. Symmetry lets the spins cant when they lie along some of these directions. The projected form leaves out the energy of that canting, which can exceed the whole anisotropy, and reverse its sign.", "The finest k-mesh has 3,456 points. The directions' energies are summed on it by tetrahedra, which have no smearing but converge more slowly with the k-mesh. The density, the spin and orbital moments and the elements' shares have a Gaussian smearing of 0.1 eV. The PAW data and the cutoff, of 528 eV, are the defaults of the DFT code.", "The remaining notes are on the crystal's structure and ground state.", "The crystal's relaxation moved far from the starting structure."]}, "run_times": {"this_property": ["r²SCAN single point (8 atoms, 432 k-points, spin-polarised): 14 s on 4 vCPUs (Intel Xeon).", "NumPy and SciPy, dipolar sum over the spin density: 4 s on 4 vCPUs (Intel Xeon).", "r²SCAN single point with force-theorem magnetic anisotropy, continued from the converged state (8 atoms, 432 k-points, 3,456-point k-mesh for the non-self-consistent bands, spin-polarised): 2.3 min on 4 vCPUs (Intel Xeon).", "Together these used 10 vCPU-minutes."]}}